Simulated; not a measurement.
{"formula": "CuSO4", "space_group": "P2_1/m", "property": "altermagnetism and spin splitting", "method": {"name": "r²SCAN+U+rVV10 (U = 3 eV on Cu)", "program": "dft", "known_error": "Its classing of a given order agreed with a second analysis for all 137 antiferromagnets in our tests, so it is as sure as the calculated order and structure."}, "notes": ["In the calculated order, spins are opposed in all of the Cu–Cu pairs at 3.36 Å and in none at 4.65 Å. The real crystal's pattern can be another.", "The remaining notes are on the crystal's structure and ground state.", "In our tests on ten oxides and oxychlorides of divalent Cu, the gap in r²SCAN with a U missed measured ones by 0.4 eV on average, and was from 1.0 too narrow to 0.4 too wide.", "r²SCAN+U+rVV10 can choose the wrong magnetic order, or give one to a crystal that really has none."], "structure": {"cell": {"a": 4.679, "b": 6.72, "c": 4.65, "beta": 85.86}, "sites": [["Cu", "2a", 0, 0, 0], ["S", "2e", 0.3655, 0.25, 0.1831], ["O", "2e", 0.2336, 0.25, 0.8872], ["O", "2e", 0.6765, 0.25, 0.1598], ["O", "4f", 0.2467, 0.064, 0.3157]], "relaxed_in": "r²SCAN+U+rVV10 (U = 3 eV on Cu)", "starting_structure": "a calculated one from the Open Quantum Materials Database"}, "values": {"is_altermagnet": false, "largest_spin_moment_within_a_sphere_μB": 0.69, "best_other_order_less_best_altermagnet_meV_per_magnetic_atom": -0.6}, "measured": ["Measured on CuSO4 (Pnma): ordered moment 1 μB (for Cu, roughly, by neutron diffraction).", "Measured on CuSO4 (Pnma): ordered moment 0.83 μB (for Cu, 4.2 K).", "Measured on CuSO4 (CuSO4 type, Pnma): ordered moment 0.8 μB (for Cu, neutron diffraction)."], "ground_state": {"method": "r²SCAN+U+rVV10", "program": "dft", "energy_above_hull_meV_per_atom": 107, "magnetic_order": "antiferromagnetic"}, "notes_on_the_results": {"notes": ["It isn't an altermagnet, since a translation takes one spin's atoms to the other's, which makes the two spins' bands the same at every k-point. Of the orders that were searched, the best altermagnet lies 0.6 meV per Cu higher. That compares the best order of each sort on the structure and k-points of the search's rougher runs, and so leaves out what each gains by relaxing.", "The remaining notes are on the crystal's structure and ground state.", "The crystal lies 107 meV per atom above another structure of this formula, a measured one (COD 9009830) in space group Pnma."]}}